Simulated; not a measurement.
{"formula": "Nb2RhPd", "space_group": "P4/mmm", "property": "Bader charges", "method": {"name": "r²SCAN, with Bader's analysis of the density", "program": "our DFT code", "known_error": "In our tests on over 100 crystals, our DFT code's and VASP's mean charges of an element differed by 0.01 e in the median, and by about 0.3 e at most, in perchlorates, where our DFT code's match a calculation with all the electrons."}, "notes": ["A Bader charge is not an oxidation state: in a salt it's usually smaller, and in an alloy it also counts how the atoms share the space.", "Our own script averages the atoms' charges, and gives any maximum of the density on a bond between two like atoms of a non-metal or metalloid to those atoms.", "Electrons between the atoms, as in an electride, count as an atom's unless the density has a maximum there."], "values": {"mean_charges_e": {"Nb": 0.97, "Rh": -0.98, "Pd": -0.96}, "mean_basin_volumes_Å3": {"Nb": 14.0, "Rh": 17.9, "Pd": 17.4}}, "structure": {"cell": {"a": 3.985, "c": 3.987}, "sites": [["Nb", "2e", 0, 0.5, 0.5], ["Rh", "1a", 0, 0, 0], ["Pd", "1c", 0.5, 0.5, 0]], "relaxed_in": "r²SCAN", "starting_structure": "a calculated one from the Alexandria database"}, "ground_state": {"method": "r²SCAN", "program": "our DFT code", "energy_above_hull_meV_per_atom": 39, "magnetic_order": "none"}, "run_times": {"this_property": ["Our DFT code, r²SCAN single point with Bader charges (4 atoms, 3,168 k-points): 18 s on 4 vCPUs (Intel Xeon)."]}}